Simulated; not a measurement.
{"material": "amorphous SiO₂/largely crystalline HfO₂ with an oxide layer of 75% Ta and 25% Ce", "family": "dipole layers between amorphous silica and largely crystalline hafnia", "design": {"dopant": "Ce", "codopant": "Ta", "share": 75}, "added_cations_1e14_per_cm2": {"Ce": 1.81, "Ta": 5.44}, "method": "Learned potentials made this structure. NEP89 quenched the two films, and PET-MAD relaxed them, and then, with every mass set to 25 u, melted the middle of the stack at 5000 K, held it at 3200 K for 4.5 ps, cooled it to 1400 K in 9 ps and then to 100 K, and relaxed it. r²SCAN at 500 eV (PAW, Γ point, dipole correction) then relaxed it for up to 12 steps, towards 0.12 eV/Å. Atoms tagged 0 stayed where the potentials put them, and those tagged 2 moved as one body. The undoped stacks' and crystalline oxides' values were calculated beforehand in the DFT code, with the same PAW files. A threshold shift is the vacuum step of a blank, which is the same stack with a layer of HfO₂, less this stack's.", "check_against_measurements": "This method missed its check: for six elements, differences between mean shifts were 0.32 V off, where 0.25 was allowed and predicting no change gives 0.44. That supports a large change's direction, and not its size. The other quantities are unchecked. No measured shift was compared for Ce.", "limits": "There is no silicon channel, gate metal or fixed charge, and the layer was put at the interface by hand. The potentials have no explicit long-range electrostatics. PET-MAD's energies favour large dipoles more than r²SCAN's do, so it probably exaggerates differences between layers. The slab's free faces can set its gap. The melt's height is fixed by an assumed volume for each oxide, which the added thickness mostly repeats.", "note": "This is one small glass. Its step scatters from glass to glass by 0.6 to 1.2 V, depending on the layer, so only the mean of many is a prediction. A state's shares are as the DFT code divides it among the atoms, and another division would give other shares.", "zero_of_the_shifts": "The blank only adds HfO₂ to HfO₂, which should shift nothing, yet its vacuum step lies 0.26 ± 0.05 V from that of the stack with no layer, for an unknown cause. So the zero of these shifts is unsure by about that much, and those from the blank were mostly more negative than the measured ones.", "threshold_shift_of_all_cells_V": {"mean": -0.377, "standard_error": 0.063, "cells": 125, "mean_from_the_stack_with_no_layer": -0.113}, "r2SCAN": {"vacuum_step_hafnia_less_silica_eV": -1.614, "slab_gap_eV": 1.378, "highest_filled_state_shares": {"O": 0.95, "Si": 0.0, "Hf": 0.05, "Ta": 0.0, "Ce": 0.0}, "lowest_empty_state_shares": {"O": 0.04, "Si": 0.0, "Hf": 0.0, "Ta": 0.0, "Ce": 0.96}, "threshold_shift_V": -0.215, "largest_force_left_eV_per_angstrom": 0.074, "dopants": {"Ce": {"effective_coordination_number": 5.82, "oxygen_bond_angstrom": 2.307, "share_of_its_oxygens_on_Si": 0.15, "share_of_its_oxygens_on_Hf": 0.62}, "Ta": {"effective_coordination_number": 5.25, "oxygen_bond_angstrom": 1.94, "share_of_its_oxygens_on_Si": 0.17, "share_of_its_oxygens_on_Hf": 0.59}}, "Si_O_Si_bridges": 44, "oxygens_on_one_Si": 8, "O_O_bonds": 0}, "structure_from_the_learned_potentials": {"cell_angstrom": [10.5, 10.5, 30.0], "elements": "O O Si O O Si O O O O Si Si O Si O O Si Si Si O Si O O O Si Si O O O O Si Si O O O O Si O O O O O Si O Si Si O Si O O O O Si O O O O O O O O Si O Si Si Si O O Si O O O O O Hf O O O O O O Hf Hf Hf Hf O Hf Hf O O O O O O O Hf O Hf O O O O O O Hf O Hf Hf O O Hf O Hf O O O O O Hf Hf Hf O O Hf O O O Hf O O O Hf Hf O O Hf O O O O Hf Hf O O O Ta O O O O Ce O Ta Ta Ta O O O Ce O Ta O O O O O O O O Ta O", "tags": "100111001101111001110010100101000110100000010100001100010110011111110101211221212111122111112222212112211222112221221111111122221112212212112222111111111111111111111111111", "positions_angstrom": [[1.055, 8.085, 10.765], [4.109, 6.675, 7.584], [1.584, 4.051, 8.107], [9.84, 9.682, 11.931], [7.155, 5.707, 11.314], [1.776, 4.545, 11.363], [2.352, 7.379, 5.83], [8.678, 5.124, 7.724], [3.624, 1.97, 10.118], [8.634, 3.608, 9.79], [1.629, 8.667, 6.551], [7.926, 6.607, 12.409], [7.606, 9.124, 15.216], [1.393, 9.159, 9.596], [6.957, 1.807, 10.847], [1.655, 8.47, 8.177], [7.398, 9.168, 8.64], [6.739, 9.181, 13.822], [9.437, 10.391, 10.535], [2.755, 3.408, 12.02], [3.836, 0.393, 6.409], [2.869, 3.189, 7.639], [0.596, 5.294, 14.619], [0.127, 3.354, 7.943], [3.739, 6.379, 12.706], [7.943, 5.652, 6.36], [7.91, 9.407, 5.54], [0.098, 10.123, 9.434], [6.96, 10.434, 7.72], [3.68, 7.658, 13.661], [5.672, 6.67, 8.003], [6.789, 10.482, 6.099], [5.194, 10.15, 5.858], [2.715, 9.973, 10.008], [6.979, 7.784, 13.022], [5.534, 3.272, 6.765], [10.439, 8.181, 11.938], [0.074, 8.82, 6.063], [6.182, 8.06, 8.699], [6.534, 6.389, 6.672], [7.602, 4.289, 5.487], [2.514, 9.981, 6.157], [3.943, 3.288, 6.409], [5.231, 10.441, 10.439], [9.007, 8.393, 6.266], [6.015, 0.76, 11.636], [3.984, 0.674, 8.014], [2.973, 6.073, 6.578], [8.116, 2.613, 7.39], [3.692, 1.853, 5.655], [0.306, 4.385, 12.01], [1.746, 4.403, 9.735], [9.042, 3.619, 8.238], [3.614, 4.779, 5.755], [7.008, 1.477, 5.454], [4.733, 6.453, 11.389], [8.846, 6.849, 5.713], [2.332, 5.941, 11.998], [8.393, 3.324, 12.437], [8.65, 8.45, 7.864], [5.913, 5.393, 8.971], [3.913, 0.474, 9.614], [9.476, 1.454, 10.83], [8.351, 2.595, 11.013], [4.108, 2.778, 11.424], [5.725, 5.389, 10.638], [9.218, 7.189, 11.609], [5.158, 3.929, 10.996], [7.038, 2.917, 6.224], [8.02, 9.741, 10.019], [1.665, 5.462, 7.329], [4.88, 1.699, 12.386], [0.435, 5.936, 24.539], [6.654, 9.521, 20.562], [2.409, 4.229, 20.494], [8.075, 7.677, 22.53], [5.354, 0.682, 22.726], [8.533, 5.72, 13.614], [8.119, 2.426, 24.485], [4.038, 9.391, 20.798], [0.429, 2.436, 24.544], [3.885, 8.577, 15.532], [2.338, 7.765, 20.381], [10.414, 5.965, 19.318], [4.746, 5.936, 18.806], [0.428, 9.439, 24.546], [6.827, 4.177, 24.112], [7.973, 7.87, 20.432], [0.373, 2.583, 17.009], [4.054, 2.351, 20.767], [4.243, 5.524, 16.809], [6.219, 4.439, 19.177], [8.075, 4.175, 22.527], [8.119, 9.422, 24.491], [5.354, 4.182, 22.722], [1.577, 7.687, 24.116], [0.104, 0.684, 22.728], [2.646, 0.609, 20.4], [2.825, 7.693, 22.53], [1.032, 4.31, 18.989], [8.098, 1.204, 15.87], [8.075, 0.674, 22.532], [5.354, 7.685, 22.724], [8.995, 4.132, 18.778], [2.328, 1.46, 16.627], [0.102, 7.687, 22.73], [4.239, 2.433, 23.011], [6.825, 7.678, 24.115], [2.757, 3.061, 15.408], [9.61, 7.448, 16.128], [1.575, 0.687, 24.12], [8.124, 5.921, 24.485], [9.49, 2.431, 23.014], [9.237, 2.469, 20.878], [5.678, 2.43, 24.539], [2.87, 9.438, 24.49], [3.766, 4.105, 18.984], [6.708, 2.21, 20.365], [7.851, 3.938, 20.422], [7.819, 7.977, 16.959], [0.133, 2.394, 19.08], [6.664, 2.239, 17.835], [2.114, 7.608, 15.928], [8.08, 0.598, 20.303], [2.826, 4.185, 22.526], [2.875, 5.937, 24.48], [2.873, 2.44, 24.488], [9.492, 5.931, 23.013], [5.306, 8.621, 17.042], [1.871, 1.164, 18.575], [3.869, 5.928, 20.738], [9.488, 9.434, 23.017], [6.824, 0.677, 24.117], [6.212, 7.274, 19.491], [5.682, 5.931, 24.536], [4.242, 5.934, 23.008], [8.893, 5.918, 20.847], [0.104, 4.182, 22.728], [7.159, 9.662, 18.141], [9.175, 9.424, 20.904], [1.58, 4.184, 24.114], [4.238, 9.434, 23.015], [5.677, 9.43, 24.543], [2.825, 0.691, 22.533], [6.887, 10.376, 12.684], [5.303, 9.11, 19.167], [4.188, 5.171, 13.773], [5.309, 9.583, 14.471], [7.009, 6.188, 16.838], [9.005, 3.747, 15.434], [6.121, 0.524, 16.518], [1.499, 9.553, 20.577], [4.177, 4.252, 15.418], [0.571, 7.078, 15.079], [9.723, 4.147, 13.569], [5.827, 3.436, 15.44], [4.223, 2.231, 17.356], [8.873, 7.398, 18.7], [7.492, 4.123, 16.842], [3.794, 7.799, 18.874], [5.089, 2.588, 19.041], [9.29, 0.965, 18.822], [0.725, 0.432, 15.726], [10.411, 2.357, 13.93], [1.45, 2.373, 20.708], [1.155, 7.338, 18.827], [4.824, 0.466, 18.939], [0.501, 7.965, 13.434], [3.444, 10.402, 16.088], [9.897, 1.726, 15.616], [1.227, 5.95, 20.923]]}, "structure_after_r2SCAN": {"cell_angstrom": [10.5, 10.5, 30.0], "elements": "O O Si O O Si O O O O Si Si O Si O O Si Si Si O Si O O O Si Si O O O O Si Si O O O O Si O O O O O Si O Si Si O Si O O O O Si O O O O O O O O Si O Si Si Si O O Si O O O O O Hf O O O O O O Hf Hf Hf Hf O Hf Hf O O O O O O O Hf O Hf O O O O O O Hf O Hf Hf O O Hf O Hf O O O O O Hf Hf Hf O O Hf O O O Hf O O O Hf Hf O O Hf O O O O Hf Hf O O O Ta O O O O Ce O Ta Ta Ta O O O Ce O Ta O O O O O O O O Ta O", "tags": "100111001101111001110010100101000110100000010100001100010110011111110101211221212111122111112222212112211222112221221111111122221112212212112222111111111111111111111111111", "positions_angstrom": [[1.043, 8.043, 10.72], [4.109, 6.675, 7.584], [1.584, 4.051, 8.107], [9.81, 9.597, 11.929], [7.116, 5.582, 11.294], [1.727, 4.446, 11.322], [2.352, 7.379, 5.83], [8.678, 5.124, 7.724], [3.585, 1.93, 10.095], [8.626, 3.572, 9.783], [1.629, 8.667, 6.551], [7.926, 6.532, 12.296], [7.524, 8.967, 15.071], [1.371, 9.15, 9.587], [6.89, 1.779, 10.761], [1.655, 8.47, 8.177], [7.398, 9.168, 8.64], [6.705, 9.083, 13.657], [9.412, 10.356, 10.556], [2.69, 3.314, 12.007], [3.836, 0.393, 6.409], [2.869, 3.189, 7.639], [0.536, 5.11, 14.581], [0.127, 3.354, 7.943], [3.694, 6.28, 12.546], [7.943, 5.652, 6.36], [7.91, 9.407, 5.54], [0.08, 10.123, 9.458], [6.96, 10.434, 7.72], [3.62, 7.57, 13.465], [5.672, 6.67, 8.003], [6.789, 10.482, 6.099], [5.194, 10.15, 5.858], [2.684, 9.959, 10.018], [6.948, 7.714, 12.84], [5.534, 3.272, 6.765], [10.405, 8.093, 11.861], [0.074, 8.82, 6.063], [6.182, 8.06, 8.699], [6.534, 6.389, 6.672], [7.602, 4.289, 5.487], [2.514, 9.981, 6.157], [3.943, 3.288, 6.409], [5.192, 10.39, 10.417], [9.007, 8.393, 6.266], [5.98, 0.73, 11.581], [3.984, 0.674, 8.014], [2.973, 6.073, 6.578], [8.116, 2.613, 7.39], [3.692, 1.853, 5.655], [0.236, 4.309, 11.909], [1.761, 4.353, 9.713], [9.042, 3.619, 8.238], [3.614, 4.779, 5.755], [7.008, 1.477, 5.454], [4.693, 6.422, 11.263], [8.846, 6.849, 5.713], [2.273, 5.855, 11.902], [8.258, 3.302, 12.392], [8.65, 8.45, 7.864], [5.913, 5.393, 8.971], [3.882, 0.438, 9.598], [9.412, 1.41, 10.894], [8.283, 2.554, 10.976], [4.06, 2.728, 11.395], [5.694, 5.327, 10.596], [9.184, 7.122, 11.459], [5.082, 3.892, 10.963], [7.038, 2.917, 6.224], [7.999, 9.725, 10.029], [1.665, 5.462, 7.329], [4.854, 1.662, 12.356], [0.167, 5.477, 24.187], [6.37, 9.042, 20.346], [2.154, 3.782, 20.161], [7.807, 7.218, 22.178], [5.087, 0.223, 22.374], [8.571, 5.703, 13.525], [7.851, 1.966, 24.133], [3.777, 8.951, 20.465], [0.162, 1.977, 24.192], [3.798, 8.332, 15.319], [2.102, 7.335, 20.01], [10.191, 5.522, 18.983], [4.524, 5.538, 18.548], [0.16, 8.98, 24.194], [6.559, 3.718, 23.76], [7.721, 7.411, 20.126], [0.222, 2.24, 16.685], [3.803, 1.937, 20.445], [4.18, 5.117, 16.547], [5.994, 4.036, 18.882], [7.807, 3.715, 22.175], [7.851, 8.963, 24.139], [5.086, 3.723, 22.37], [1.309, 7.228, 23.765], [-0.164, 0.225, 22.376], [2.418, 0.17, 20.044], [2.557, 7.234, 22.178], [0.786, 3.858, 18.671], [7.911, 1.033, 15.491], [7.807, 0.214, 22.18], [5.086, 7.226, 22.372], [8.746, 3.719, 18.409], [2.142, 1.16, 16.286], [-0.166, 7.227, 22.378], [3.971, 1.973, 22.659], [6.558, 7.218, 23.763], [2.62, 2.78, 15.1], [9.502, 7.324, 15.965], [1.307, 0.228, 23.768], [7.856, 5.462, 24.133], [9.222, 1.972, 22.662], [8.997, 2.008, 20.496], [5.41, 1.971, 24.187], [2.602, 8.979, 24.138], [3.528, 3.687, 18.668], [6.466, 1.762, 20.02], [7.638, 3.477, 20.084], [7.669, 7.71, 16.744], [-0.078, 1.939, 18.74], [6.494, 1.884, 17.554], [2.07, 7.402, 15.79], [7.833, 0.104, 19.854], [2.558, 3.726, 22.174], [2.608, 5.478, 24.128], [2.605, 1.981, 24.136], [9.224, 5.472, 22.661], [5.253, 8.357, 16.783], [1.69, 0.774, 18.216], [3.622, 5.508, 20.416], [9.22, 8.974, 22.665], [6.556, 0.218, 23.765], [6.022, 6.865, 19.096], [5.414, 5.471, 24.184], [3.974, 5.474, 22.656], [8.644, 5.448, 20.506], [-0.164, 3.722, 22.376], [7.01, 9.399, 18.04], [8.914, 8.982, 20.533], [1.312, 3.725, 23.763], [3.97, 8.975, 22.663], [5.409, 8.971, 24.191], [2.557, 0.232, 22.181], [6.88, 10.344, 12.607], [5.096, 8.74, 18.897], [4.161, 5.063, 13.588], [5.254, 9.451, 14.289], [6.942, 5.905, 16.442], [8.918, 3.518, 15.255], [5.947, 0.297, 16.215], [1.26, 9.118, 20.156], [4.056, 3.944, 15.101], [0.493, 6.909, 14.982], [9.667, 4.055, 13.467], [5.683, 3.079, 15.12], [4.096, 1.865, 17.02], [8.68, 6.99, 18.422], [7.287, 3.819, 16.547], [3.61, 7.402, 18.522], [4.861, 2.2, 18.76], [9.11, 0.517, 18.418], [0.568, 0.146, 15.32], [10.342, 2.22, 13.662], [1.21, 1.913, 20.373], [0.98, 6.833, 18.429], [4.57, 0.09, 18.657], [0.465, 7.781, 13.336], [3.31, 10.141, 15.786], [9.747, 1.461, 15.257], [0.978, 5.526, 20.58]]}, "run_times": ["melt and quench of 2 cells with the learned potential PET-MAD, 64 runs (171 atoms): 2,213 to 5,624 s each on 4 vCPUs (AMD EPYC, Intel Xeon).", "r²SCAN relaxation, 128 runs (171 atoms): 453 to 12,162 s each on 16 vCPUs (AMD EPYC, Intel Xeon).", "HSE06 single point, 4 runs (171 atoms): 829 to 1,451 s each on 16 vCPUs (Intel Xeon)."]}